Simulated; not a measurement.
{"formula": "KLi2PS4", "space_group": "I-42m", "property": "effective masses", "method": {"name": "r²SCAN without spin–orbit coupling or phonons, as the bare bands' conductivity masses, averaged over each edge's carriers at 300 K", "program": "The DFT code and BoltzTraP2 26.3.1", "known_error": "In our tests against HSE06 with spin–orbit coupling, r²SCAN's mean masses were 8% off for the electrons of 12 semiconductors and 13% off for the holes of nine, which were mostly too light."}, "notes": ["A carrier's mass is the harmonic mean over directions.", "The distance to the next band is the least at one k-point, among the states within 0.1 eV of the edge.", "Coordinates of k are in the reciprocal axes of the conventional cell.", "The remaining notes are on the crystal's structure and ground state.", "The gap in r²SCAN is typically 20 to 30% too narrow, by our tests."], "values": {"electron_mass_mₑ": 0.63, "electron_masses_by_direction_mₑ": {"in the ab plane": 0.7, "along c": 0.53}, "electron_density_of_states_mass_mₑ": 0.63, "effective_density_of_conduction_states_at_300_K_per_cm3": 1.2e+19, "conduction_bottom_at": "zone-boundary point k = (0, 0, 1)", "distance_to_the_next_conduction_band_eV": 1.62, "hole_mass_mₑ": 2.1, "hole_masses_by_direction_mₑ": {"in the ab plane": 2.3, "along c": 1.8}, "hole_density_of_states_mass_mₑ": 4.0, "effective_density_of_valence_states_at_300_K_per_cm3": 2e+20, "valence_top_at": "zone-boundary point k = (0, 0, 1)", "distance_to_the_next_valence_band_eV": 0.01}, "structure": {"cell": {"a": 6.496, "c": 8.127}, "sites": [["K", "2a", 0, 0, 0], ["Li", "4d", 0, 0.5, 0.25], ["P", "2b", 0, 0, 0.5], ["S", "8i", 0.1833, 0.1833, 0.3557]], "relaxed_in": "r²SCAN", "starting_structure": "a calculated one, made by putting other elements into a structure from the Materials Project or the Crystallography Open Database and relaxing it with the learned potential PET-OMat"}, "ground_state": {"method": "r²SCAN", "program": "dft", "energy_above_hull_meV_per_atom": 0, "magnetic_order": "none"}, "run_times": {"this_property": ["r²SCAN single point with band energies, 4 runs (8 atoms, 75 k-points): from 5 s (bands at 1 k-point) to 12 s (bands at 157 k-points) on 4 vCPUs (AMD EPYC), summing to 30 s.", "r²SCAN single point with band energies, 3 runs (8 atoms, 75 k-points): from 7 s (bands at 178 k-points) to 9 s (bands at 320 k-points) on 16 vCPUs (AMD EPYC), summing to 25 s.", "BoltzTraP2, band interpolation and Boltzmann transport (8 atoms, 4 bands, 372 irreducible k-points): 12 s on 4 vCPUs (AMD EPYC).", "Together these used 9.5 vCPU-minutes."]}}